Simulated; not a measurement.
{"material": "P6₃/mmc Pr(0001) on P6₃/mmc Pt₂B(0001)", "family": "joints between two conductors", "design": {"substrate": "Pt2B", "film": "Pr", "fit": 1}, "method": "One abrupt interface between two stoichiometric slabs in vacuum, at 0 K, with the film strained to the substrate. Indices are on the axes of each space group's standard setting. Each crystal was relaxed beforehand in r²SCAN+rVV10 in VASP. The learned potential PET-MAD ranked its faces and endings, and with D3 chose the arrangement, and but for magnetic metals and some other magnets set the film's thinning and inner displacements and each slab's far face, which DFT holds as they are. r²SCAN+rVV10 in our DFT code (PAW, 480 eV, dipole correction) relaxed up to 6 Å on each side of the interface, and the same atoms of each slab alone, for up to three pairs of endings. The values are those of the pair with the highest work of separation less the cost of its two cuts, which is the potential's less what the bare slabs gain in DFT.", "check_against_measurements": {"summary": "The works were compared with published values for 30 pairs. The 6 pairs of solid elements, whose values rest on estimated surface energies, were 0.27 J/m² off (root mean square), but the 24 of a metal on a carbide, nitride or boride, mostly measured as liquid drops and then raised by 28% (the median by which the solid metals' calculated surface energies exceed their liquids' measured surface tensions), were 1.3 J/m² too high on average, and their differences hardly beat predicting none (1.15 against 1.26 J/m²). The work functions of 41 faces, nearly all of elements, were 0.31 eV off, and 0.11 eV too low on average. Works between other compounds, and the distance, are unchecked. About a fifth of the library was added after this comparison: most of its magnets, ordered alloys and semimetals, every crystal of over 24 atoms, and those with Pr, Nd or a noble gas.", "properties": {"work of separation": {"bar": "missed, with an error in a change of 1.18 J/m², against a bar of 0.45 and 1.44 for predicting no change", "least_change_taken_as_resolved": "1.45 J/m²"}, "contact potential": {"bar": "missed, with an error in a change of 0.41 eV, against a bar of 0.30 and 0.82 for predicting no change", "least_change_taken_as_resolved": "0.45 eV"}}}, "warnings": ["The 4f electrons of Pr are held in the core, as for a trivalent atom, by pslibrary's PAW files with an added f projector that was set by agreement with VASP.", "Nothing tests how far the two crystals would react in time, or whether this interface could be grown. Other faces, endings or oxygen contents can give very different values."], "caution": "Some of these results are doubtful; see the notes after them.", "substrate": {"formula": "Pt2B", "space_group": "P6_3/mmc", "lattice_lengths_A": [2.923, 2.923, 10.326], "face": "(0001)", "cells_in_the_ending": 1, "outer_planes_before_relaxing": "Pt, B at 1.4 Å, Pt at 2.8 Å", "on_the_relaxed_bare_face": "each element's outermost atom lies at a depth of 0.0 Å for Pt and 1.4 Å for B", "bare_work_function_eV": 5.43}, "film": {"formula": "Pr", "space_group": "P6_3/mmc", "lattice_lengths_A": [3.727, 3.727, 11.948], "face": "(0001)", "cells_in_the_ending": 1, "outer_planes_before_relaxing": "Pr, Pr at 3.0 Å", "note": "The lattice lengths are the unstrained crystal's, and the bare levels the strained film's.", "bare_work_function_eV": 3.3}, "fit": "4 cells of Pr(0001) on 7 of Pt₂B(0001), with [2-1-10] along [5-4-10], in 51.8 Å² and 79 atoms; the film is strained by +3.8% and +3.8% in the plane and −3.5% along its normal", "values": {"work_of_separation_J_per_m2": 3.69, "shortest_distance_across_A": 2.77, "contact_potential_eV": -2.13}, "standard_errors": {}, "definitions": {"work_of_separation_J_per_m2": "The energy to part the interface into two relaxed slabs, with the film still strained.", "shortest_distance_across_A": "The shortest distance between an atom of the substrate and one of the film.", "contact_potential_eV": "The film's work function less the substrate's, on the bare faces that join."}, "search": ["the learned potential PET-MAD, with D3's dispersion, relaxed 32 placings, and has a work of separation of 3.41 J/m² for this one", "Pt₂B ends, before relaxing and in one cell of its face, in Pt, B at 1.4 Å, Pt at 2.8 Å", "Pr ends, before relaxing and in one cell of its face, in Pr, Pr at 3.0 Å", "the potential has no spin, and was given La in place of Pr"], "other_endings": [], "bonding": "shortest distance across 2.77 Å (Pr–Pt, the film's atom first); contacts within 1.17 times their covalent radii and 0.7 Å of both atoms' shortest: Pr–Pt 25.1 per nm² at 2.77–3.30 Å", "structure": {"cell_A": [[-1.462, 7.595, 0.0], [-5.847, -5.063, 0.0], [0.0, 0.0, 38.4]], "symbols": "Pt B Pt Pt B Pt Pt B Pt Pt B Pt Pt B Pt Pt B Pt Pt B Pt Pt B Pt Pt B Pt Pt B Pt Pt B Pt Pt B Pt Pt B Pt Pt B Pt Pt B Pt Pt B Pt Pt B Pt Pt B Pt Pt B Pt Pt B Pt Pt B Pt Pr Pr Pr Pr Pr Pr Pr Pr Pr Pr Pr Pr Pr Pr Pr Pr", "substrate_atoms": 63, "positions_from_the_learned_potential_A": [[-4.38, -0.85, 7.19], [-2.92, -1.69, 8.53], [-4.38, -0.84, 9.98], [-2.92, -1.69, 12.36], [-4.38, -0.84, 13.74], [-2.92, -1.69, 15.13], [-4.38, -0.83, 17.48], [-2.94, -1.69, 18.91], [-4.37, -0.79, 20.28], [-5.84, 1.68, 7.19], [-4.38, 0.84, 8.53], [-5.84, 1.69, 9.98], [-4.38, 0.84, 12.36], [-5.85, 1.69, 13.74], [-4.38, 0.84, 15.13], [-5.86, 1.69, 17.44], [-4.37, 0.89, 18.84], [-5.89, 1.65, 20.2], [-2.92, 1.68, 7.19], [-1.46, 0.84, 8.53], [-2.92, 1.69, 9.98], [-1.46, 0.84, 12.36], [-2.92, 1.69, 13.74], [-1.46, 0.84, 15.13], [-2.91, 1.7, 17.51], [-1.47, 0.83, 18.93], [-2.92, 1.73, 20.33], [-4.38, 4.21, 7.19], [-2.92, 3.37, 8.53], [-4.38, 4.22, 9.98], [-2.92, 3.38, 12.36], [-4.38, 4.22, 13.74], [-2.92, 3.38, 15.13], [-4.38, 4.22, 17.54], [-2.92, 3.4, 18.89], [-4.42, 4.21, 20.37], [-5.84, -3.38, 7.19], [-5.84, 3.37, 8.53], [-5.84, -3.37, 9.98], [-5.85, 3.38, 12.36], [-5.85, -3.38, 13.74], [-5.85, 3.38, 15.13], [-5.85, -3.39, 17.51], [-5.84, 3.37, 18.88], [-5.83, -3.41, 20.32], [-1.46, 4.21, 7.19], [-5.84, -1.69, 8.53], [-1.46, 4.22, 9.98], [-5.85, -1.69, 12.36], [-1.46, 4.22, 13.74], [-5.85, -1.69, 15.13], [-1.44, 4.2, 17.46], [-5.79, -1.72, 18.87], [-1.42, 4.18, 20.24], [-1.46, -0.85, 7.19], [-1.46, 5.91, 8.53], [-1.46, -0.84, 9.98], [-1.46, 5.91, 12.36], [-1.46, -0.84, 13.74], [-1.46, 5.91, 15.13], [-1.47, -0.84, 17.54], [-1.49, 5.87, 18.84], [-1.49, -0.91, 20.37], [-1.99, 2.66, 31.21], [-2.7, 0.55, 28.52], [-1.78, 2.65, 25.62], [-5.22, 2.08, 22.88], [-2.73, 6.46, 31.21], [-3.43, 4.35, 28.52], [-2.52, 6.44, 25.57], [-4.51, -1.88, 22.89], [-4.92, 0.13, 31.21], [-5.62, -1.98, 28.52], [-4.72, 0.11, 25.63], [-2.34, 4.58, 22.89], [-5.65, 3.93, 31.21], [-6.35, 1.82, 28.52], [-5.44, 3.9, 25.52], [-1.65, 0.71, 22.88]], "relaxed_positions_A": [[-4.38, -0.85, 7.19], [-2.92, -1.69, 8.53], [-4.38, -0.84, 9.98], [-2.92, -1.69, 12.36], [-4.38, -0.84, 13.74], [-2.92, -1.69, 15.13], [-4.42, -0.89, 17.63], [-2.95, -1.69, 19.0], [-4.13, -0.56, 20.48], [-5.84, 1.68, 7.19], [-4.38, 0.84, 8.53], [-5.84, 1.69, 9.98], [-4.38, 0.84, 12.36], [-5.85, 1.69, 13.74], [-4.38, 0.84, 15.13], [-5.86, 1.68, 17.44], [-4.39, 0.88, 18.82], [-5.87, 1.69, 20.21], [-2.92, 1.68, 7.19], [-1.46, 0.84, 8.53], [-2.92, 1.69, 9.98], [-1.46, 0.84, 12.36], [-2.92, 1.69, 13.74], [-1.46, 0.84, 15.13], [-3.0, 1.75, 17.46], [-1.62, 0.92, 18.81], [-3.05, 1.99, 20.27], [-4.38, 4.21, 7.19], [-2.92, 3.37, 8.53], [-4.38, 4.22, 9.98], [-2.92, 3.38, 12.36], [-4.38, 4.22, 13.74], [-2.92, 3.38, 15.13], [-4.39, 4.24, 17.63], [-2.83, 3.46, 18.8], [-4.81, 4.34, 20.48], [-5.84, -3.38, 7.19], [-5.84, 3.37, 8.53], [-5.84, -3.37, 9.98], [-5.85, 3.38, 12.36], [-5.85, -3.38, 13.74], [-5.85, 3.38, 15.13], [-5.89, -3.45, 17.47], [-5.91, 3.36, 18.82], [-6.09, -3.62, 20.28], [-1.46, 4.21, 7.19], [-5.84, -1.69, 8.53], [-1.46, 4.22, 9.98], [-5.85, -1.69, 12.36], [-1.46, 4.22, 13.74], [-5.85, -1.69, 15.13], [-1.42, 4.25, 17.47], [-5.88, -1.83, 18.8], [-1.19, 4.16, 20.27], [-1.46, -0.85, 7.19], [-1.46, 5.91, 8.53], [-1.46, -0.84, 9.98], [-1.46, 5.91, 12.36], [-1.46, -0.84, 13.74], [-1.46, 5.91, 15.13], [-1.52, -0.82, 17.64], [-1.46, 5.89, 18.82], [-1.4, -1.23, 20.48], [-1.63, 2.53, 31.46], [-2.34, 0.42, 28.76], [-1.65, 2.52, 25.78], [-5.94, 1.69, 22.98], [-2.36, 6.33, 31.46], [-3.07, 4.22, 28.76], [-2.36, 6.32, 25.86], [-5.23, -2.1, 22.7], [-4.56, -0.0, 31.46], [-5.26, -2.11, 28.76], [-4.51, -0.02, 25.88], [-2.97, 4.19, 22.72], [-5.29, 3.8, 31.46], [-5.99, 1.68, 28.76], [-5.25, 3.83, 25.86], [-2.24, 0.45, 22.72]], "largest_force_eV_per_A": 0.078}, "notes_on_the_results": {"warnings": ["The joined cell has rearranged, moving an atom of Pr in Pr by 3.8 Å, and another search could end elsewhere.", "Alone, the slab of Pr has rearranged, moving an atom of Pr by 2.2 Å, much as in the joined cell. Its bare levels are that slab's, and the work is measured against it."]}, "run_times": ["structure search with the learned potential PET-MAD and D3 (79 atoms): 105 s on 16 vCPUs (Intel Xeon).", "r²SCAN+rVV10 relaxation of a slab in our DFT code, 2 runs (63 to 79 atoms): 79 to 1,717 s each on 16 vCPUs (AMD EPYC, Intel Xeon).", "r²SCAN+rVV10 single point of a slab in our DFT code, 2 runs (63 to 79 atoms): 80 to 239 s each on 16 vCPUs (AMD EPYC).", "r²SCAN+rVV10 relaxation of a slab in our DFT code (16 atoms): 76 s on 16 vCPUs (AMD EPYC).", "r²SCAN+rVV10 single point of a slab in our DFT code (16 atoms): 41 s on 16 vCPUs (AMD EPYC)."]}